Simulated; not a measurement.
{"formula": "Sc4SeS3", "space_group": "Pm-3m", "property": "plasma frequency and Fermi velocity", "method": {"name": "r²SCAN", "program": "The DFT code and BoltzTraP2 26.3.1", "known_error": "In our tests on 28 metals, its plasma frequencies missed the measured ones by 13% in the median and were mostly too high, most of all in the magnets Fe and FeSn, at 1.7 and 2.6 times the measured."}, "notes": ["BoltzTraP2 interpolated the bands from 146 irreducible k-points. The sums over the Fermi surface are at 300 K, without spin–orbit coupling. The plasma frequency is Drude's, unscreened. All electrons are taken to have one mean free path λ, which isn't calculated. Correlations that make electrons heavier are left out."], "caution": "The crystal's structure or ground state is in some doubt; see the notes after the results.", "structure": {"cell": {"a": 5.277}, "sites": [["Sc", "1a", 0, 0, 0], ["Sc", "3c", 0, 0.5, 0.5], ["Se", "1b", 0.5, 0.5, 0.5], ["S", "3d", 0.5, 0, 0]], "relaxed_in": "r²SCAN", "starting_structure": "a calculated one from the Alexandria database"}, "values": {"plasma_frequency_eV": 6.15, "rms_fermi_velocity_1e5_m_per_s": 7.06, "resistivity_times_mean_free_path_1e-16_ohm_m2": 9.46}, "ground_state": {"method": "r²SCAN", "program": "dft", "energy_above_hull_meV_per_atom": 62, "magnetic_order": "none"}, "notes_on_the_results": {"notes": ["On their own k-mesh, these sums have 0.53 states per eV and atom at the Fermi level.", "The remaining notes are on the crystal's structure and ground state.", "Another structure of this formula, one built by analogy with a form of Y₄SeS₃, in space group P6_3/mmc, lies 51 meV per atom below the crystal."]}, "run_times": {"this_property": ["r²SCAN single point with band energies, 3 runs (8 atoms, 500 k-points): from 10 s (bands at 28 k-points) to 13 s (bands at 146 k-points) on 4 vCPUs (AMD EPYC), summing to 36 s.", "r²SCAN single point with band energies, 2 runs (8 atoms, 500 k-points, bands at 320 k-points): 9 s each on 16 vCPUs.", "BoltzTraP2, band interpolation and Boltzmann transport, 3 runs (8 atoms, 8 bands): from 12 s (146 irreducible k-points) to 17 s (70 irreducible k-points) on 4 vCPUs (Intel Xeon), summing to 42 s.", "Together these used 10 vCPU-minutes."]}}